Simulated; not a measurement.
{"material": "amorphous Sc₀.₈Ba₀.₂O₁.₄ on GaN", "family": "amorphous insulators on GaN and silicon carbide", "design": {"channel": "GaN", "host": "Sc", "guest": "Ba", "share": 0.2, "nitrogen": 0}, "what": "one periodic stack of amorphous Sc₀.₈Ba₀.₂O₁.₄ and GaN(0001), with two interfaces", "formula": "Ba9Ga120Sc36H18N120O72", "method": "Quenched from the melt with the learned potential PET-MAD, and partly relaxed in r²SCAN with the channel's inner planes held. The barriers use this stack's line-up, HSE06 edges for the channel, and dielectric-dependent PBE0 edges for the vibrating glass. The channel is two mirrored halves, whose backs are capped with hydrogen and face each other across a gap.", "check_against_measurements": {"summary": "Barriers for holes were compared with 18 photoemission values from three groups, mostly of simple oxides on GaN. A change of insulator within one group's values was 0.63 eV off, against 1.03 eV for predicting no change, but among the metal oxides alone it was hardly better than predicting no change. Barriers for electrons failed the same check (1.6 eV off, no better than no change), and oxynitrides, the interface's own dipole and the other properties are unchecked.", "properties": {"barrier for holes": {"bar": "missed, with an error in a change of 0.63 eV, where 0.5 was allowed and predicting no change gives 1.03", "least_change_taken_as_resolved": "0.65 eV"}}, "failed": {"barrier for electrons": "an error in a change of 1.63 eV, against a bar of 0.50 and 1.60 for predicting no change"}}, "known_limit": "Against 12 measured cases on GaN and SiC, ten of this method's conduction edges were within about 0.8 eV, as often high as low. MgO's was about 3 eV too low, and that of an oxide of Al and Ti 1.5 eV too high. So a change in the barrier for electrons between insulators was no better than predicting none.", "caveats": ["By our own rule, a cell is partly crystallised if its cations' strongest Bragg peak is over half a perfect crystal's. Glassy ones have 0.15 to 0.4 of it, and some lie between.", "The hybrid's gaps of these glasses can miss those of real films by about 2 eV either way. Silica's is 9.9 eV against a measured 8.9 (Afanas'ev and Stesmans, 2000), and MgO's barriers on GaN are 2.3 eV for holes and 0.1 for electrons, against a measured 1.2 and 2.8 (Supardan and colleagues, 2019)."], "quench_ps": 13.8, "partly_crystallised": false, "strongest_bragg_peak_of_the_cations": 0.271, "barriers_ev": {"electrons": 1.667, "holes": 0.782}, "r2scan_gap_at_one_k_point_ev": 1.675, "largest_force_left_ev_angstrom": 0.035, "structure_from_learned_potential": {"lattice_angstrom": [[9.567, 5.524, 0.0], [-9.567, 5.524, 0.0], [0.0, 0.0, 50.4]], "sites_fractional": [["Ga", 0.0029, 0.4983, 0.5559], ["Ga", 0.167, 0.8318, 0.5572], ["Ga", 0.9991, 0.9958, 0.5579], ["Ga", 0.1656, 0.3309, 0.5568], ["Ga", 0.3325, 0.6627, 0.5567], ["Ga", 0.3334, 0.163, 0.5568], ["Ga", 0.4984, 0.4973, 0.5563], ["Ga", 0.6675, 0.8304, 0.5577], ["Ga", 0.5008, 0.9976, 0.5568], ["Ga", 0.6632, 0.3276, 0.5551], ["Ga", 0.8334, 0.6673, 0.5559], ["Ga", 0.8323, 0.1623, 0.5575], ["N", 0.1678, 0.6663, 0.5439], ["N", 0.3349, 0.9983, 0.544], ["N", 0.1658, 0.1634, 0.5447], ["N", 0.3307, 0.4968, 0.5436], ["N", 0.5006, 0.8305, 0.5446], ["N", 0.4978, 0.3305, 0.5436], ["N", 0.6653, 0.6643, 0.544], ["N", 0.8334, 0.9956, 0.5443], ["N", 0.6668, 0.1624, 0.5438], ["N", 0.8332, 0.4979, 0.5443], ["N", 0.0015, 0.8324, 0.544], ["N", 0.9985, 0.3292, 0.5441], ["Ga", 0.1672, 0.6672, 0.5052], ["Ga", 0.3337, 0.9999, 0.5053], ["Ga", 0.1663, 0.1661, 0.5056], ["Ga", 0.3328, 0.4997, 0.5051], ["Ga", 0.5004, 0.8331, 0.5056], ["Ga", 0.4993, 0.333, 0.505], ["Ga", 0.6664, 0.6668, 0.5052], ["Ga", 0.8335, 0.9993, 0.5056], ["Ga", 0.6669, 0.1657, 0.5051], ["Ga", 0.8335, 0.5, 0.5052], ["Ga", 0.0006, 0.8338, 0.5053], ["Ga", 0.9997, 0.3325, 0.5053], ["N", 0.0, 0.5, 0.4925], ["N", 0.1667, 0.8333, 0.4925], ["N", 0.0, 0.0, 0.4925], ["N", 0.1667, 0.3333, 0.4925], ["N", 0.3333, 0.6667, 0.4925], ["N", 0.3333, 0.1667, 0.4925], ["N", 0.5, 0.5, 0.4925], ["N", 0.6667, 0.8333, 0.4925], ["N", 0.5, 0.0, 0.4925], ["N", 0.6667, 0.3333, 0.4925], ["N", 0.8333, 0.6667, 0.4925], ["N", 0.8333, 0.1667, 0.4925], ["Ga", 0.0, 0.5, 0.4536], ["Ga", 0.1667, 0.8333, 0.4536], ["Ga", 0.0, 0.0, 0.4536], ["Ga", 0.1667, 0.3333, 0.4536], ["Ga", 0.3333, 0.6667, 0.4536], ["Ga", 0.3333, 0.1667, 0.4536], ["Ga", 0.5, 0.5, 0.4536], ["Ga", 0.6667, 0.8333, 0.4536], ["Ga", 0.5, 0.0, 0.4536], ["Ga", 0.6667, 0.3333, 0.4536], ["Ga", 0.8333, 0.6667, 0.4536], ["Ga", 0.8333, 0.1667, 0.4536], ["N", 0.1667, 0.6667, 0.4409], ["N", 0.3333, 1.0, 0.4409], ["N", 0.1667, 0.1667, 0.4409], ["N", 0.3333, 0.5, 0.4409], ["N", 0.5, 0.8333, 0.4409], ["N", 0.5, 0.3333, 0.4409], ["N", 0.6667, 0.6667, 0.4409], ["N", 0.8333, 1.0, 0.4409], ["N", 0.6667, 0.1667, 0.4409], ["N", 0.8333, 0.5, 0.4409], ["N", 0.0, 0.8333, 0.4409], ["N", 1.0, 0.3333, 0.4409], ["Ga", 0.1667, 0.6667, 0.4021], ["Ga", 0.3333, 1.0, 0.4021], ["Ga", 0.1667, 0.1667, 0.4021], ["Ga", 0.3333, 0.5, 0.4021], ["Ga", 0.5, 0.8333, 0.4021], ["Ga", 0.5, 0.3333, 0.4021], ["Ga", 0.6667, 0.6667, 0.4021], ["Ga", 0.8333, 1.0, 0.4021], ["Ga", 0.6667, 0.1667, 0.4021], ["Ga", 0.8333, 0.5, 0.4021], ["Ga", 0.0, 0.8333, 0.4021], ["Ga", 1.0, 0.3333, 0.4021], ["N", 0.0, 0.5, 0.3894], ["N", 0.1667, 0.8333, 0.3894], ["N", 0.0, 0.0, 0.3894], ["N", 0.1667, 0.3333, 0.3894], ["N", 0.3333, 0.6667, 0.3894], ["N", 0.3333, 0.1667, 0.3894], ["N", 0.5, 0.5, 0.3894], ["N", 0.6667, 0.8333, 0.3894], ["N", 0.5, 0.0, 0.3894], ["N", 0.6667, 0.3333, 0.3894], ["N", 0.8333, 0.6667, 0.3894], ["N", 0.8333, 0.1667, 0.3894], ["Ga", 0.0, 0.5, 0.3506], ["Ga", 0.1667, 0.8333, 0.3506], ["Ga", 0.0, 0.0, 0.3506], ["Ga", 0.1667, 0.3333, 0.3506], ["Ga", 0.3333, 0.6667, 0.3506], ["Ga", 0.3333, 0.1667, 0.3506], ["Ga", 0.5, 0.5, 0.3506], ["Ga", 0.6667, 0.8333, 0.3506], ["Ga", 0.5, 0.0, 0.3506], ["Ga", 0.6667, 0.3333, 0.3506], ["Ga", 0.8333, 0.6667, 0.3506], ["Ga", 0.8333, 0.1667, 0.3506], ["N", 0.1667, 0.6667, 0.3379], ["N", 0.3333, 1.0, 0.3379], ["N", 0.1667, 0.1667, 0.3379], ["N", 0.3333, 0.5, 0.3379], ["N", 0.5, 0.8333, 0.3379], ["N", 0.5, 0.3333, 0.3379], ["N", 0.6667, 0.6667, 0.3379], ["N", 0.8333, 1.0, 0.3379], ["N", 0.6667, 0.1667, 0.3379], ["N", 0.8333, 0.5, 0.3379], ["N", 0.0, 0.8333, 0.3379], ["N", 1.0, 0.3333, 0.3379], ["H", 0.3333, 1.0, 0.3176], ["H", 0.1667, 0.1667, 0.3176], ["H", 0.3333, 0.5, 0.3176], ["H", 0.5, 0.8333, 0.3176], ["H", 0.6667, 0.6667, 0.3176], ["H", 0.6667, 0.1667, 0.3176], ["H", 0.8333, 0.5, 0.3176], ["H", 0.0, 0.8333, 0.3176], ["H", 1.0, 0.3333, 0.3176], ["Ga", 0.0038, 0.5057, 0.0013], ["Ga", 0.1688, 0.8352, 0.9976], ["Ga", 0.0019, 0.0023, 0.9977], ["Ga", 0.1701, 0.3381, 0.9995], ["Ga", 0.338, 0.6694, 0.001], ["Ga", 0.3354, 0.169, 0.0068], ["Ga", 0.5012, 0.5052, 0.9987], ["Ga", 0.672, 0.837, 0.0014], ["Ga", 0.5043, 0.0038, 0.9999], ["Ga", 0.6701, 0.3346, 0.9995], ["Ga", 0.8294, 0.6622, 0.9986], ["Ga", 0.8361, 0.1715, 0.0015], ["N", 0.1716, 0.6726, 0.0127], ["N", 0.3352, 0.0011, 0.0125], ["N", 0.1676, 0.1691, 0.0124], ["N", 0.3347, 0.5016, 0.013], ["N", 0.5031, 0.8366, 0.0131], ["N", 0.5029, 0.3377, 0.0121], ["N", 0.6672, 0.6679, 0.013], ["N", 0.8391, 0.0049, 0.0128], ["N", 0.6678, 0.168, 0.0133], ["N", 0.8346, 0.5004, 0.0132], ["N", 0.0013, 0.8347, 0.0108], ["N", 0.0036, 0.3371, 0.0132], ["Ga", 0.1674, 0.6676, 0.0514], ["Ga", 0.3332, 0.9978, 0.0519], ["Ga", 0.1645, 0.1667, 0.0519], ["Ga", 0.3337, 0.5002, 0.0515], ["Ga", 0.5005, 0.8336, 0.0517], ["Ga", 0.5026, 0.3362, 0.0519], ["Ga", 0.6671, 0.6666, 0.0514], ["Ga", 0.8344, 0.0005, 0.0515], ["Ga", 0.6668, 0.1669, 0.0517], ["Ga", 0.8336, 0.5005, 0.0515], ["Ga", 1.0, 0.8332, 0.0502], ["Ga", 0.0006, 0.3341, 0.0517], ["N", 0.0, 0.5, 0.0642], ["N", 0.1667, 0.8333, 0.0642], ["N", 0.0, 0.0, 0.0642], ["N", 0.1667, 0.3333, 0.0642], ["N", 0.3333, 0.6667, 0.0642], ["N", 0.3333, 0.1667, 0.0642], ["N", 0.5, 0.5, 0.0642], ["N", 0.6667, 0.8333, 0.0642], ["N", 0.5, 0.0, 0.0642], ["N", 0.6667, 0.3333, 0.0642], ["N", 0.8333, 0.6667, 0.0642], ["N", 0.8333, 0.1667, 0.0642], ["Ga", 0.0, 0.5, 0.1031], ["Ga", 0.1667, 0.8333, 0.1031], ["Ga", 0.0, 0.0, 0.1031], ["Ga", 0.1667, 0.3333, 0.1031], ["Ga", 0.3333, 0.6667, 0.1031], ["Ga", 0.3333, 0.1667, 0.1031], ["Ga", 0.5, 0.5, 0.1031], ["Ga", 0.6667, 0.8333, 0.1031], ["Ga", 0.5, 0.0, 0.1031], ["Ga", 0.6667, 0.3333, 0.1031], ["Ga", 0.8333, 0.6667, 0.1031], ["Ga", 0.8333, 0.1667, 0.1031], ["N", 0.1667, 0.6667, 0.1158], ["N", 0.3333, 1.0, 0.1158], ["N", 0.1667, 0.1667, 0.1158], ["N", 0.3333, 0.5, 0.1158], ["N", 0.5, 0.8333, 0.1158], ["N", 0.5, 0.3333, 0.1158], ["N", 0.6667, 0.6667, 0.1158], ["N", 0.8333, 1.0, 0.1158], ["N", 0.6667, 0.1667, 0.1158], ["N", 0.8333, 0.5, 0.1158], ["N", 0.0, 0.8333, 0.1158], ["N", 1.0, 0.3333, 0.1158], ["Ga", 0.1667, 0.6667, 0.1546], ["Ga", 0.3333, 1.0, 0.1546], ["Ga", 0.1667, 0.1667, 0.1546], ["Ga", 0.3333, 0.5, 0.1546], ["Ga", 0.5, 0.8333, 0.1546], ["Ga", 0.5, 0.3333, 0.1546], ["Ga", 0.6667, 0.6667, 0.1546], ["Ga", 0.8333, 1.0, 0.1546], ["Ga", 0.6667, 0.1667, 0.1546], ["Ga", 0.8333, 0.5, 0.1546], ["Ga", 0.0, 0.8333, 0.1546], ["Ga", 1.0, 0.3333, 0.1546], ["N", 0.0, 0.5, 0.1673], ["N", 0.1667, 0.8333, 0.1673], ["N", 0.0, 0.0, 0.1673], ["N", 0.1667, 0.3333, 0.1673], ["N", 0.3333, 0.6667, 0.1673], ["N", 0.3333, 0.1667, 0.1673], ["N", 0.5, 0.5, 0.1673], ["N", 0.6667, 0.8333, 0.1673], ["N", 0.5, 0.0, 0.1673], ["N", 0.6667, 0.3333, 0.1673], ["N", 0.8333, 0.6667, 0.1673], ["N", 0.8333, 0.1667, 0.1673], ["Ga", 0.0, 0.5, 0.2061], ["Ga", 0.1667, 0.8333, 0.2061], ["Ga", 0.0, 0.0, 0.2061], ["Ga", 0.1667, 0.3333, 0.2061], ["Ga", 0.3333, 0.6667, 0.2061], ["Ga", 0.3333, 0.1667, 0.2061], ["Ga", 0.5, 0.5, 0.2061], ["Ga", 0.6667, 0.8333, 0.2061], ["Ga", 0.5, 0.0, 0.2061], ["Ga", 0.6667, 0.3333, 0.2061], ["Ga", 0.8333, 0.6667, 0.2061], ["Ga", 0.8333, 0.1667, 0.2061], ["N", 0.1667, 0.6667, 0.2188], ["N", 0.3333, 1.0, 0.2188], ["N", 0.1667, 0.1667, 0.2188], ["N", 0.3333, 0.5, 0.2188], ["N", 0.5, 0.8333, 0.2188], ["N", 0.5, 0.3333, 0.2188], ["N", 0.6667, 0.6667, 0.2188], ["N", 0.8333, 1.0, 0.2188], ["N", 0.6667, 0.1667, 0.2188], ["N", 0.8333, 0.5, 0.2188], ["N", 0.0, 0.8333, 0.2188], ["N", 1.0, 0.3333, 0.2188], ["H", 0.3333, 1.0, 0.2391], ["H", 0.1667, 0.1667, 0.2391], ["H", 0.3333, 0.5, 0.2391], ["H", 0.5, 0.8333, 0.2391], ["H", 0.6667, 0.6667, 0.2391], ["H", 0.6667, 0.1667, 0.2391], ["H", 0.8333, 0.5, 0.2391], ["H", 0.0, 0.8333, 0.2391], ["H", 1.0, 0.3333, 0.2391], ["Sc", 0.8251, 0.2984, 0.6617], ["O", 0.5058, 0.996, 0.5943], ["O", 0.822, 0.377, 0.7419], ["Sc", 0.9917, 0.8524, 0.7522], ["O", 0.329, 0.1338, 0.6945], ["Sc", 0.3067, 0.6637, 0.7708], ["Sc", 0.8889, 0.1943, 0.8142], ["O", 0.5229, 0.854, 0.9212], ["Ba", 0.5827, 0.4175, 0.9267], ["O", 0.5286, 0.748, 0.694], ["O", 0.0127, 0.026, 0.9614], ["O", 0.0202, 0.3529, 0.9221], ["Sc", 0.8459, 0.3669, 0.9445], ["O", 0.8372, 0.1812, 0.964], ["Ba", 0.2088, 0.2969, 0.6786], ["O", 0.0169, 0.5142, 0.9644], ["Ba", 0.9089, 0.3269, 0.8771], ["O", 0.5431, 0.0269, 0.698], ["Sc", 0.9792, 0.5119, 0.7671], ["O", 0.9823, 0.5907, 0.6925], ["Sc", 0.1654, 0.9896, 0.6181], ["O", 0.9286, 0.9697, 0.7341], ["O", 0.0466, 0.3018, 0.8378], ["O", 0.8343, 0.6642, 0.5927], ["O", 0.0026, 0.4965, 0.5928], ["O", 0.3458, 0.6716, 0.9634], ["O", 0.9235, 0.0979, 0.7855], ["Sc", 0.0294, 0.6724, 0.6566], ["O", 0.3224, 0.8235, 0.7431], ["O", 0.6794, 0.8515, 0.9647], ["O", 0.6787, 0.0052, 0.7397], ["O", 0.4899, 0.8148, 0.6367], ["O", 0.3277, 0.6582, 0.5937], ["Sc", 0.5436, 0.6887, 0.9426], ["Sc", 0.1341, 0.4905, 0.8189], ["Sc", 0.2904, 0.6866, 0.8766], ["O", 0.6772, 0.3545, 0.6924], ["O", 0.3411, 0.9949, 0.6375], ["O", 0.491, 0.5138, 0.9627], ["Ba", 0.966, 0.8013, 0.9351], ["O", 0.8289, 0.1347, 0.5934], ["Sc", 0.5055, 0.6519, 0.6166], ["O", 0.9814, 0.6664, 0.7426], ["O", 0.1419, 0.5241, 0.7483], ["O", 0.9994, 0.985, 0.5952], ["Sc", 0.7781, 0.9359, 0.7672], ["Sc", 0.6705, 0.9943, 0.6178], ["O", 0.4476, 0.818, 0.8552], ["Sc", 0.6947, 0.1861, 0.7212], ["Sc", 0.9917, 0.1765, 0.9425], ["Sc", 0.8297, 0.4919, 0.6052], ["O", 0.8086, 0.6385, 0.9632], ["O", 0.6661, 0.6523, 0.6398], ["Ba", 0.7924, 0.9496, 0.6888], ["Ba", 0.1571, 0.8571, 0.8145], ["O", 0.8459, 0.2096, 0.6938], ["O", 0.1373, 0.6528, 0.7942], ["Sc", 0.6219, 0.4677, 0.6598], ["Sc", 0.6748, 0.0029, 0.9441], ["O", 0.8396, 0.4954, 0.6448], ["Sc", 0.516, 0.1712, 0.6167], ["Sc", 0.3364, 0.3264, 0.6146], ["O", 0.1934, 0.8452, 0.9613], ["Sc", 0.4734, 0.2955, 0.7154], ["Sc", 0.4987, 0.8605, 0.7225], ["Sc", 0.3319, 0.8256, 0.6142], ["O", 0.9475, 0.379, 0.7973], ["O", 0.8318, 0.9865, 0.6372], ["Sc", 0.3799, 0.0069, 0.6781], ["O", 0.6666, 0.8197, 0.5951], ["O", 0.7199, 0.0853, 0.8378], ["O", 0.512, 0.1767, 0.742], ["O", 0.4923, 0.3186, 0.6365], ["Sc", 0.9911, 0.156, 0.617], ["O", 0.3294, 0.5018, 0.6385], ["Ba", 0.681, 0.8765, 0.8806], ["O", 0.5061, 0.9962, 0.9633], ["O", 0.1613, 0.3419, 0.9631], ["Sc", 0.151, 0.4856, 0.6171], ["O", 0.3484, 0.3623, 0.7322], ["O", 0.1798, 0.9734, 0.7702], ["O", 0.663, 0.3223, 0.5919], ["O", 0.3375, 0.1622, 0.594], ["O", 0.8373, 0.7893, 0.7773], ["O", 0.2543, 0.5449, 0.6976], ["O", 0.1596, 0.3272, 0.5942], ["O", 0.3069, 0.5351, 0.7985], ["Sc", 0.1573, 0.6464, 0.7147], ["O", 0.6648, 0.1556, 0.6394], ["Sc", 0.3706, 0.0079, 0.7616], ["Sc", 0.808, 0.5157, 0.7191], ["O", 0.6723, 0.3231, 0.9637], ["O", 0.2747, 0.7965, 0.6867], ["O", 0.7889, 0.4027, 0.9111], ["O", 0.4796, 0.4471, 0.685], ["O", 0.4755, 0.492, 0.5924], ["Sc", 0.1646, 0.5068, 0.9436], ["Ba", 0.5782, 0.5868, 0.7803], ["Ba", 0.1007, 0.2569, 0.7507], ["O", 0.232, 0.6731, 0.9146], ["O", 0.8305, 0.059, 0.9163], ["O", 0.1341, 0.5876, 0.8544], ["O", 0.187, 0.8495, 0.5935], ["O", 0.4094, 0.9629, 0.7989], ["O", 0.6284, 0.6631, 0.9112], ["Sc", 0.4698, 0.561, 0.7161], ["O", 0.1871, 0.6585, 0.6397], ["O", 0.6439, 0.5409, 0.7299], ["Sc", 0.8335, 0.8093, 0.6194], ["O", 0.4719, 0.6848, 0.7474], ["Sc", 0.5459, 0.9307, 0.8204], ["Sc", 0.348, 0.8303, 0.9432], ["Sc", 0.3566, 0.6789, 0.668], ["O", 0.1673, 0.1635, 0.6346], ["O", 0.0012, 0.3224, 0.6405], ["O", 0.0055, 0.828, 0.6415], ["O", 0.6191, 0.848, 0.7961]]}, "structure_after_r2scan": {"lattice_angstrom": [[9.567, 5.524, 0.0], [-9.567, 5.524, 0.0], [0.0, 0.0, 50.4]], "sites_fractional": [["Ga", 0.0012, 0.4977, 0.5559], ["Ga", 0.1664, 0.8323, 0.557], ["Ga", 0.9981, 0.9955, 0.5579], ["Ga", 0.1647, 0.3307, 0.557], ["Ga", 0.3315, 0.6625, 0.5567], ["Ga", 0.3326, 0.1634, 0.557], ["Ga", 0.4969, 0.497, 0.5567], ["Ga", 0.6664, 0.8299, 0.5579], ["Ga", 0.5001, 0.9977, 0.5568], ["Ga", 0.6628, 0.3278, 0.5553], ["Ga", 0.8324, 0.667, 0.5561], ["Ga", 0.8315, 0.1617, 0.5574], ["N", 0.1665, 0.6659, 0.5439], ["N", 0.3346, 0.999, 0.5439], ["N", 0.1649, 0.1632, 0.5448], ["N", 0.3299, 0.4965, 0.5436], ["N", 0.4999, 0.8304, 0.5446], ["N", 0.4973, 0.3308, 0.5438], ["N", 0.6641, 0.6638, 0.5441], ["N", 0.8325, 0.995, 0.5443], ["N", 0.6664, 0.1627, 0.5438], ["N", 0.8323, 0.498, 0.5442], ["N", 0.0004, 0.8321, 0.544], ["N", 0.9977, 0.329, 0.5441], ["Ga", 0.167, 0.667, 0.5053], ["Ga", 0.3338, 0.0001, 0.5054], ["Ga", 0.1663, 0.1661, 0.5058], ["Ga", 0.3326, 0.4995, 0.5053], ["Ga", 0.5003, 0.833, 0.5057], ["Ga", 0.4992, 0.3331, 0.5052], ["Ga", 0.6661, 0.6666, 0.5054], ["Ga", 0.8333, 0.9991, 0.5057], ["Ga", 0.6668, 0.1657, 0.5053], ["Ga", 0.8334, 0.5001, 0.5053], ["Ga", 0.0004, 0.8337, 0.5054], ["Ga", 0.9996, 0.3324, 0.5054], ["N", 0.0, 0.5, 0.4925], ["N", 0.1667, 0.8333, 0.4925], ["N", 0.0, 0.0, 0.4925], ["N", 0.1667, 0.3333, 0.4925], ["N", 0.3333, 0.6667, 0.4925], ["N", 0.3333, 0.1667, 0.4925], ["N", 0.5, 0.5, 0.4925], ["N", 0.6667, 0.8333, 0.4925], ["N", 0.5, 0.0, 0.4925], ["N", 0.6667, 0.3333, 0.4925], ["N", 0.8333, 0.6667, 0.4925], ["N", 0.8333, 0.1667, 0.4925], ["Ga", 0.0, 0.5, 0.4536], ["Ga", 0.1667, 0.8333, 0.4536], ["Ga", 0.0, 0.0, 0.4536], ["Ga", 0.1667, 0.3333, 0.4536], ["Ga", 0.3333, 0.6667, 0.4536], ["Ga", 0.3333, 0.1667, 0.4536], ["Ga", 0.5, 0.5, 0.4536], ["Ga", 0.6667, 0.8333, 0.4536], ["Ga", 0.5, 0.0, 0.4536], ["Ga", 0.6667, 0.3333, 0.4536], ["Ga", 0.8333, 0.6667, 0.4536], ["Ga", 0.8333, 0.1667, 0.4536], ["N", 0.1667, 0.6667, 0.4409], ["N", 0.3333, 1.0, 0.4409], ["N", 0.1667, 0.1667, 0.4409], ["N", 0.3333, 0.5, 0.4409], ["N", 0.5, 0.8333, 0.4409], ["N", 0.5, 0.3333, 0.4409], ["N", 0.6667, 0.6667, 0.4409], ["N", 0.8333, 1.0, 0.4409], ["N", 0.6667, 0.1667, 0.4409], ["N", 0.8333, 0.5, 0.4409], ["N", 0.0, 0.8333, 0.4409], ["N", 1.0, 0.3333, 0.4409], ["Ga", 0.1667, 0.6667, 0.4021], ["Ga", 0.3333, 1.0, 0.4021], ["Ga", 0.1667, 0.1667, 0.4021], ["Ga", 0.3333, 0.5, 0.4021], ["Ga", 0.5, 0.8333, 0.4021], ["Ga", 0.5, 0.3333, 0.4021], ["Ga", 0.6667, 0.6667, 0.4021], ["Ga", 0.8333, 1.0, 0.4021], ["Ga", 0.6667, 0.1667, 0.4021], ["Ga", 0.8333, 0.5, 0.4021], ["Ga", 0.0, 0.8333, 0.4021], ["Ga", 1.0, 0.3333, 0.4021], ["N", 0.0, 0.5, 0.3894], ["N", 0.1667, 0.8333, 0.3894], ["N", 0.0, 0.0, 0.3894], ["N", 0.1667, 0.3333, 0.3894], ["N", 0.3333, 0.6667, 0.3894], ["N", 0.3333, 0.1667, 0.3894], ["N", 0.5, 0.5, 0.3894], ["N", 0.6667, 0.8333, 0.3894], ["N", 0.5, 0.0, 0.3894], ["N", 0.6667, 0.3333, 0.3894], ["N", 0.8333, 0.6667, 0.3894], ["N", 0.8333, 0.1667, 0.3894], ["Ga", 0.0, 0.5, 0.3506], ["Ga", 0.1667, 0.8333, 0.3506], ["Ga", 0.0, 0.0, 0.3506], ["Ga", 0.1667, 0.3333, 0.3506], ["Ga", 0.3333, 0.6667, 0.3506], ["Ga", 0.3333, 0.1667, 0.3506], ["Ga", 0.5, 0.5, 0.3506], ["Ga", 0.6667, 0.8333, 0.3506], ["Ga", 0.5, 0.0, 0.3506], ["Ga", 0.6667, 0.3333, 0.3506], ["Ga", 0.8333, 0.6667, 0.3506], ["Ga", 0.8333, 0.1667, 0.3506], ["N", 0.1667, 0.6667, 0.3379], ["N", 0.3333, 1.0, 0.3379], ["N", 0.1667, 0.1667, 0.3379], ["N", 0.3333, 0.5, 0.3379], ["N", 0.5, 0.8333, 0.3379], ["N", 0.5, 0.3333, 0.3379], ["N", 0.6667, 0.6667, 0.3379], ["N", 0.8333, 1.0, 0.3379], ["N", 0.6667, 0.1667, 0.3379], ["N", 0.8333, 0.5, 0.3379], ["N", 0.0, 0.8333, 0.3379], ["N", 1.0, 0.3333, 0.3379], ["H", 0.3333, 1.0, 0.3176], ["H", 0.1667, 0.1667, 0.3176], ["H", 0.3333, 0.5, 0.3176], ["H", 0.5, 0.8333, 0.3176], ["H", 0.6667, 0.6667, 0.3176], ["H", 0.6667, 0.1667, 0.3176], ["H", 0.8333, 0.5, 0.3176], ["H", 0.0, 0.8333, 0.3176], ["H", 1.0, 0.3333, 0.3176], ["Ga", 0.0023, 0.5056, 0.0011], ["Ga", 0.1673, 0.8357, 0.9975], ["Ga", 0.001, 0.0032, 0.9978], ["Ga", 0.1688, 0.3384, 0.9993], ["Ga", 0.3366, 0.6696, 0.0007], ["Ga", 0.3346, 0.1695, 0.0065], ["Ga", 0.4999, 0.506, 0.9984], ["Ga", 0.6705, 0.8367, 0.001], ["Ga", 0.5028, 0.0035, 0.9999], ["Ga", 0.6688, 0.3345, 0.9992], ["Ga", 0.8281, 0.6619, 0.998], ["Ga", 0.8347, 0.1716, 0.0014], ["N", 0.1705, 0.6728, 0.0125], ["N", 0.334, 0.0014, 0.0125], ["N", 0.167, 0.1698, 0.0124], ["N", 0.3335, 0.502, 0.0129], ["N", 0.5021, 0.8364, 0.013], ["N", 0.5022, 0.3386, 0.012], ["N", 0.6666, 0.6683, 0.0127], ["N", 0.8374, 0.0049, 0.0127], ["N", 0.6667, 0.1681, 0.0133], ["N", 0.8336, 0.5006, 0.013], ["N", 0.9998, 0.8348, 0.0107], ["N", 0.0023, 0.3372, 0.0131], ["Ga", 0.1673, 0.6677, 0.0513], ["Ga", 0.3331, 0.9978, 0.0519], ["Ga", 0.1644, 0.1669, 0.0518], ["Ga", 0.3335, 0.5003, 0.0513], ["Ga", 0.5004, 0.8335, 0.0515], ["Ga", 0.5026, 0.3365, 0.0517], ["Ga", 0.6671, 0.6668, 0.0511], ["Ga", 0.834, 0.0005, 0.0514], ["Ga", 0.6667, 0.1669, 0.0516], ["Ga", 0.8335, 0.5006, 0.0513], ["Ga", 0.9995, 0.833, 0.0501], ["Ga", 0.0004, 0.3341, 0.0516], ["N", 0.0, 0.5, 0.0642], ["N", 0.1667, 0.8333, 0.0642], ["N", 0.0, 0.0, 0.0642], ["N", 0.1667, 0.3333, 0.0642], ["N", 0.3333, 0.6667, 0.0642], ["N", 0.3333, 0.1667, 0.0642], ["N", 0.5, 0.5, 0.0642], ["N", 0.6667, 0.8333, 0.0642], ["N", 0.5, 0.0, 0.0642], ["N", 0.6667, 0.3333, 0.0642], ["N", 0.8333, 0.6667, 0.0642], ["N", 0.8333, 0.1667, 0.0642], ["Ga", 0.0, 0.5, 0.1031], ["Ga", 0.1667, 0.8333, 0.1031], ["Ga", 0.0, 0.0, 0.1031], ["Ga", 0.1667, 0.3333, 0.1031], ["Ga", 0.3333, 0.6667, 0.1031], ["Ga", 0.3333, 0.1667, 0.1031], ["Ga", 0.5, 0.5, 0.1031], ["Ga", 0.6667, 0.8333, 0.1031], ["Ga", 0.5, 0.0, 0.1031], ["Ga", 0.6667, 0.3333, 0.1031], ["Ga", 0.8333, 0.6667, 0.1031], ["Ga", 0.8333, 0.1667, 0.1031], ["N", 0.1667, 0.6667, 0.1158], ["N", 0.3333, 1.0, 0.1158], ["N", 0.1667, 0.1667, 0.1158], ["N", 0.3333, 0.5, 0.1158], ["N", 0.5, 0.8333, 0.1158], ["N", 0.5, 0.3333, 0.1158], ["N", 0.6667, 0.6667, 0.1158], ["N", 0.8333, 1.0, 0.1158], ["N", 0.6667, 0.1667, 0.1158], ["N", 0.8333, 0.5, 0.1158], ["N", 0.0, 0.8333, 0.1158], ["N", 1.0, 0.3333, 0.1158], ["Ga", 0.1667, 0.6667, 0.1546], ["Ga", 0.3333, 1.0, 0.1546], ["Ga", 0.1667, 0.1667, 0.1546], ["Ga", 0.3333, 0.5, 0.1546], ["Ga", 0.5, 0.8333, 0.1546], ["Ga", 0.5, 0.3333, 0.1546], ["Ga", 0.6667, 0.6667, 0.1546], ["Ga", 0.8333, 1.0, 0.1546], ["Ga", 0.6667, 0.1667, 0.1546], ["Ga", 0.8333, 0.5, 0.1546], ["Ga", 0.0, 0.8333, 0.1546], ["Ga", 1.0, 0.3333, 0.1546], ["N", 0.0, 0.5, 0.1673], ["N", 0.1667, 0.8333, 0.1673], ["N", 0.0, 0.0, 0.1673], ["N", 0.1667, 0.3333, 0.1673], ["N", 0.3333, 0.6667, 0.1673], ["N", 0.3333, 0.1667, 0.1673], ["N", 0.5, 0.5, 0.1673], ["N", 0.6667, 0.8333, 0.1673], ["N", 0.5, 0.0, 0.1673], ["N", 0.6667, 0.3333, 0.1673], ["N", 0.8333, 0.6667, 0.1673], ["N", 0.8333, 0.1667, 0.1673], ["Ga", 0.0, 0.5, 0.2061], ["Ga", 0.1667, 0.8333, 0.2061], ["Ga", 0.0, 0.0, 0.2061], ["Ga", 0.1667, 0.3333, 0.2061], ["Ga", 0.3333, 0.6667, 0.2061], ["Ga", 0.3333, 0.1667, 0.2061], ["Ga", 0.5, 0.5, 0.2061], ["Ga", 0.6667, 0.8333, 0.2061], ["Ga", 0.5, 0.0, 0.2061], ["Ga", 0.6667, 0.3333, 0.2061], ["Ga", 0.8333, 0.6667, 0.2061], ["Ga", 0.8333, 0.1667, 0.2061], ["N", 0.1667, 0.6667, 0.2188], ["N", 0.3333, 1.0, 0.2188], ["N", 0.1667, 0.1667, 0.2188], ["N", 0.3333, 0.5, 0.2188], ["N", 0.5, 0.8333, 0.2188], ["N", 0.5, 0.3333, 0.2188], ["N", 0.6667, 0.6667, 0.2188], ["N", 0.8333, 1.0, 0.2188], ["N", 0.6667, 0.1667, 0.2188], ["N", 0.8333, 0.5, 0.2188], ["N", 0.0, 0.8333, 0.2188], ["N", 1.0, 0.3333, 0.2188], ["H", 0.3333, 1.0, 0.2391], ["H", 0.1667, 0.1667, 0.2391], ["H", 0.3333, 0.5, 0.2391], ["H", 0.5, 0.8333, 0.2391], ["H", 0.6667, 0.6667, 0.2391], ["H", 0.6667, 0.1667, 0.2391], ["H", 0.8333, 0.5, 0.2391], ["H", 0.0, 0.8333, 0.2391], ["H", 1.0, 0.3333, 0.2391], ["Sc", 0.8237, 0.3011, 0.6608], ["O", 0.5038, 0.9964, 0.5941], ["O", 0.8005, 0.3691, 0.7427], ["Sc", 0.9712, 0.8409, 0.7516], ["O", 0.3059, 0.128, 0.694], ["Sc", 0.2871, 0.6476, 0.7692], ["Sc", 0.8678, 0.1904, 0.8141], ["O", 0.5172, 0.8582, 0.9209], ["Ba", 0.5847, 0.4244, 0.9268], ["O", 0.5136, 0.7458, 0.6935], ["O", 0.0111, 0.0279, 0.9616], ["O", 0.0161, 0.3521, 0.9217], ["Sc", 0.8426, 0.3651, 0.9442], ["O", 0.8332, 0.1801, 0.9639], ["Ba", 0.1895, 0.2993, 0.6791], ["O", 0.0125, 0.5122, 0.9643], ["Ba", 0.9048, 0.3264, 0.8763], ["O", 0.5176, 0.0161, 0.6983], ["Sc", 0.9606, 0.4964, 0.7669], ["O", 0.9633, 0.5833, 0.6931], ["Sc", 0.1634, 0.9907, 0.6182], ["O", 0.9046, 0.9555, 0.7343], ["O", 0.0339, 0.2889, 0.8366], ["O", 0.8319, 0.6641, 0.5928], ["O", 0.9979, 0.4949, 0.5927], ["O", 0.3412, 0.6717, 0.9631], ["O", 0.9065, 0.1067, 0.7842], ["Sc", 0.0353, 0.681, 0.6585], ["O", 0.3036, 0.8113, 0.742], ["O", 0.6746, 0.8501, 0.9642], ["O", 0.6642, 0.002, 0.7395], ["O", 0.4854, 0.815, 0.6365], ["O", 0.3248, 0.658, 0.5935], ["Sc", 0.5343, 0.6896, 0.942], ["Sc", 0.1189, 0.4807, 0.8184], ["Sc", 0.2804, 0.6827, 0.8763], ["O", 0.658, 0.3519, 0.6938], ["O", 0.3384, 0.9955, 0.6372], ["O", 0.4896, 0.5177, 0.9626], ["Ba", 0.964, 0.8092, 0.9351], ["O", 0.827, 0.1336, 0.5933], ["Sc", 0.5029, 0.6527, 0.617], ["O", 0.9701, 0.6559, 0.7439], ["O", 0.1232, 0.5077, 0.7476], ["O", 0.9976, 0.9856, 0.5951], ["Sc", 0.7703, 0.9391, 0.7662], ["Sc", 0.6674, 0.9939, 0.6179], ["O", 0.4349, 0.8092, 0.8542], ["Sc", 0.6779, 0.1812, 0.721], ["Sc", 0.9878, 0.1767, 0.9423], ["Sc", 0.8272, 0.4928, 0.6061], ["O", 0.8091, 0.6398, 0.9625], ["O", 0.6628, 0.6517, 0.64], ["Ba", 0.7786, 0.9496, 0.6888], ["Ba", 0.1352, 0.8468, 0.8117], ["O", 0.8263, 0.2058, 0.6932], ["O", 0.1309, 0.6431, 0.7937], ["Sc", 0.6184, 0.4675, 0.6606], ["Sc", 0.6708, 0.0026, 0.9439], ["O", 0.8362, 0.4941, 0.6454], ["Sc", 0.5148, 0.1723, 0.6169], ["Sc", 0.3347, 0.3269, 0.6155], ["O", 0.1887, 0.8476, 0.9611], ["Sc", 0.456, 0.2845, 0.7137], ["Sc", 0.4865, 0.854, 0.7231], ["Sc", 0.3287, 0.8262, 0.614], ["O", 0.9222, 0.3813, 0.8008], ["O", 0.8289, 0.9854, 0.6371], ["Sc", 0.357, 0.9985, 0.6781], ["O", 0.6636, 0.8187, 0.5951], ["O", 0.7009, 0.0763, 0.838], ["O", 0.4929, 0.1677, 0.7413], ["O", 0.4935, 0.3211, 0.6365], ["Sc", 0.9884, 0.1546, 0.6171], ["O", 0.3246, 0.5044, 0.6388], ["Ba", 0.6706, 0.8808, 0.8795], ["O", 0.502, 0.9943, 0.9635], ["O", 0.1575, 0.3422, 0.963], ["Sc", 0.1466, 0.485, 0.6167], ["O", 0.3643, 0.3751, 0.7343], ["O", 0.1642, 0.969, 0.7682], ["O", 0.6621, 0.3236, 0.5919], ["O", 0.3357, 0.1644, 0.5942], ["O", 0.834, 0.7932, 0.7795], ["O", 0.2328, 0.5462, 0.6959], ["O", 0.1572, 0.3266, 0.5941], ["O", 0.277, 0.5006, 0.7948], ["Sc", 0.1393, 0.641, 0.7148], ["O", 0.6647, 0.1574, 0.6388], ["Sc", 0.3539, 0.9984, 0.7604], ["Sc", 0.7977, 0.5137, 0.7193], ["O", 0.6697, 0.3228, 0.9635], ["O", 0.2337, 0.7887, 0.684], ["O", 0.7831, 0.3977, 0.9108], ["O", 0.468, 0.4427, 0.685], ["O", 0.4716, 0.4922, 0.5926], ["Sc", 0.1599, 0.5068, 0.9433], ["Ba", 0.5726, 0.5907, 0.7795], ["Ba", 0.1363, 0.2673, 0.7592], ["O", 0.2279, 0.6727, 0.9148], ["O", 0.8267, 0.0574, 0.9165], ["O", 0.1244, 0.5744, 0.8549], ["O", 0.1856, 0.852, 0.5931], ["O", 0.3918, 0.957, 0.798], ["O", 0.612, 0.6607, 0.9101], ["Sc", 0.4813, 0.5682, 0.7155], ["O", 0.1814, 0.6576, 0.6385], ["O", 0.663, 0.5822, 0.728], ["Sc", 0.8311, 0.8079, 0.6198], ["O", 0.4603, 0.6815, 0.7471], ["Sc", 0.5292, 0.924, 0.8192], ["Sc", 0.3426, 0.8308, 0.943], ["Sc", 0.3429, 0.6753, 0.667], ["O", 0.1651, 0.1651, 0.6349], ["O", 0.999, 0.3211, 0.6407], ["O", 0.0048, 0.8279, 0.6411], ["O", 0.6037, 0.8426, 0.7952]]}, "definitions": "The barrier for holes is the channel's valence edge less the insulator's, and that for electrons is the insulator's conduction edge less the channel's. By our own rule, the glass's valence edge passes over one filled level for every 20 anions, which in oxides usually puts it 0.2 to 0.7 eV under the highest, and with nitrogen can put it further. Its conduction edge passes over up to as many empty levels that are spread over fewer than ten atoms.", "run_times": ["r²SCAN and HSE06 on the channel's crystal (4 atoms): 11 s on 16 vCPUs (Intel Xeon).", "melt, quench and vibrations of the glass with PET-MAD, 6 runs (108 atoms): 1,109 to 1,247 s each on 4 vCPUs (Intel Xeon).", "r²SCAN relaxation of the glass in the DFT code, 6 runs (108 atoms): 198 to 375 s each on 16 vCPUs (AMD EPYC, Intel Xeon).", "levels of the glass in the DFT code, once with HSE06 and twice with dielectric-dependent PBE0, 6 runs (108 atoms): 497 to 1,147 s each on 16 vCPUs (Intel Xeon).", "melt and quench of the insulator on the channel with PET-MAD, 10 runs (285 atoms): 756 to 1,455 s each on 16 vCPUs (AMD EPYC, Intel Xeon).", "r²SCAN relaxation of the stack in the DFT code, 10 runs (375 atoms): 367 to 1,126 s each on 16 vCPUs (AMD EPYC, Intel Xeon)."]}